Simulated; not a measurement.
{"material": "amorphous Ga₈₀Sn₂₀ oxide", "family": "amorphous oxide semiconductors", "design": {"base": "Ga", "second": "Sn", "second_percent": 20, "third": null, "third_percent": 0, "fourth": null, "fourth_percent": 0}, "nominal_atomic_percent": {"Ga": 30.77, "O": 61.54, "Sn": 7.69}, "method": "One cell of this glass, which learned potentials quenched from the melt and DFT then relaxed. One cell's values scatter about the glass's. Springs kept the hot anions from pairing. So fast a quench leaves more disorder than a real glass has, and the composition may really crystallise or unmix. VASP then calculated the cells in r²SCAN+rVV10 at one k-point, without spin. A cell counts as relaxed if no force is over 0.15 eV/Å. A learned potential proposes how the ions follow a strain or a field, and directions in which it slides are pinned. That can leave one cell's modulus a fifth too high. The moduli are Voigt's averages, an upper bound. Neighbours are counted within 1.32 times the cation's usual distance to its three nearest anions, and their means are over the cations. The mean bond length averages each kind of bond's median. The formation energy is from the elements' crystals and molecules, whose runs had their own cutoff and k-meshes, with no correction. The electrons' responses are plain r²SCAN's. The spectrum is of independent electrons on a finer mesh, with the empty bands raised by HSE06's shift. Tauc's line is fitted where α is 30,000 to 200,000 per cm, and no gap is given where it ends well below the cells' lowest transitions. The index is at 633 nm, from ε∞ in a finite field, with that spectrum's dispersion.", "check_against_measurements": {"summary": "Against measurements on dense films and bulk glasses of oxides and oxynitrides, this method's mean error, and its root-mean-square error in a change, were: density 1% low and 5% (45 cases); Young's modulus 18% low and 21% (29 cases); index 1% high and 3% (34 cases); dielectric constant κ 3% low and 37% (76 cases); Tauc gap 13% low and 23% (31 cases, and 1 with no value). Over amorphous materials of all sorts, they were 1% high and 2% for 50 bond lengths, and 1% high and 13% for 53 coordination numbers. No formation energy or thermal conductivity was compared.", "properties": {"density": {"bar": "met", "least_change_taken_as_resolved": "12%"}, "Young's modulus": {"bar": "missed, with an error in a change of 21% (23% among films), against a bar of 11% and 64% for predicting no change", "least_change_taken_as_resolved": "26%"}, "refractive index": {"bar": "missed, with an error in a change of 4.1% among films, against a bar of 3.5% and 19% for predicting no change", "least_change_taken_as_resolved": "7%"}, "dielectric constant κ": {"bar": "missed, with an error in a change of 37% (45% among films), against a bar of 15% and 90% for predicting no change", "least_change_taken_as_resolved": "57%"}, "mean bond length": {"bar": "missed, with an error in a change of 2.7% among films, against a bar of 2% and 22% for predicting no change", "least_change_taken_as_resolved": "4%"}, "mean coordination number": {"bar": "missed, with an error in a change of 13% (15% among films), against a bar of 10% and 69% for predicting no change", "least_change_taken_as_resolved": "17%"}}}, "atoms_in_the_cell": {"Ga": 30, "O": 61, "Sn": 8}, "density_g_per_cm3": 5.47, "youngs_modulus_gpa": 113.535, "mean_coordination": 4.816, "mean_bond_length_angstrom": 1.935, "formation_energy_ev_per_atom": -1.914, "static_dielectric_constant": 11.882, "refractive_index": 1.928, "bulk_modulus_gpa": 92.276, "shear_modulus_gpa": 43.838, "electronic_dielectric_constant": 3.586, "hse06_gap_between_levels_at_gamma_ev": 2.847, "failures": [], "structure_from_the_learned_potential": {"cubic_cell_side_angstrom": 10.713, "positions_angstrom": {"Ga": [[7.962, 2.177, 9.44], [3.215, 7.089, 4.391], [0.43, 0.755, 8.721], [2.569, 3.196, 2.009], [8.697, 4.85, 10.248], [7.676, 8.119, 7.879], [3.477, 10.272, 8.364], [2.07, 0.763, 0.15], [9.168, 6.062, 2.076], [0.145, 8.119, 7.905], [6.674, 7.218, 10.423], [7.394, 0.828, 1.82], [6.117, 5.745, 5.407], [10.532, 10.105, 6.08], [4.404, 4.93, 2.969], [9.222, 5.784, 6.248], [9.844, 3.325, 1.717], [2.163, 9.758, 3.409], [2.059, 8.518, 0.421], [0.159, 7.615, 4.664], [8.488, 2.225, 6.373], [10.46, 3.727, 8.062], [4.566, 1.456, 2.568], [6.279, 10.085, 10.098], [8.026, 8.187, 4.369], [3.65, 5.616, 10.628], [2.754, 3.34, 8.729], [2.961, 7.101, 7.672], [7.223, 3.426, 3.512], [0.894, 5.819, 10.304]], "O": [[3.246, 1.678, 1.123], [10.477, 5.198, 1.071], [1.615, 7.937, 3.639], [9.762, 2.033, 8.371], [8.255, 9.901, 1.89], [3.62, 2.982, 6.105], [9.223, 3.99, 6.683], [6.06, 4.87, 3.787], [6.737, 6.679, 8.554], [2.745, 5.245, 3.886], [3.871, 8.719, 7.417], [7.596, 8.852, 9.572], [9.338, 7.413, 3.205], [4.395, 6.893, 2.815], [10.182, 5.163, 9.165], [1.459, 3.901, 7.438], [6.39, 8.826, 3.958], [7.08, 2.539, 5.164], [2.162, 4.453, 10.068], [3.057, 9.35, 1.751], [7.798, 6.51, 5.353], [3.688, 4.486, 1.353], [1.166, 0.014, 4.914], [0.597, 10.559, 2.515], [1.409, 7.2, 8.809], [1.789, 1.896, 9.396], [4.746, 0.514, 6.126], [5.523, 5.685, 10.619], [5.67, 8.573, 0.508], [1.245, 2.64, 4.98], [9.018, 3.1, 0.114], [6.002, 4.47, 6.728], [2.333, 6.752, 0.478], [0.892, 8.455, 6.274], [4.611, 3.152, 8.594], [7.051, 9.113, 6.523], [9.524, 8.972, 5.025], [10.312, 9.968, 7.975], [8.125, 6.315, 0.513], [3.801, 9.006, 4.35], [5.592, 10.705, 2.094], [8.706, 4.385, 2.841], [0.808, 2.774, 2.299], [2.169, 0.466, 7.361], [0.159, 0.496, 10.635], [5.016, 0.125, 9.084], [3.175, 0.673, 3.658], [7.351, 0.857, 10.596], [6.413, 2.32, 2.31], [0.054, 5.79, 5.243], [3.881, 5.874, 8.662], [2.526, 6.328, 6.101], [7.213, 1.778, 7.676], [0.205, 8.293, 0.458], [9.108, 1.771, 2.678], [9.285, 7.21, 7.531], [2.389, 9.886, 9.887], [9.659, 1.073, 5.555], [3.933, 3.04, 3.323], [4.914, 7.052, 5.612], [7.41, 3.996, 9.203]], "Sn": [[0.057, 1.411, 3.793], [10.021, 9.862, 1.146], [4.974, 8.789, 2.427], [5.213, 9.101, 5.806], [5.503, 2.417, 6.711], [1.871, 4.512, 5.52], [5.702, 4.95, 8.674], [2.784, 1.229, 5.554]]}}, "structure_relaxed_by_dft": {"cubic_cell_side_angstrom": 10.684, "positions_angstrom": {"Ga": [[7.946, 2.166, 9.418], [3.197, 7.063, 4.366], [0.406, 0.75, 8.727], [2.559, 3.199, 2.014], [8.66, 4.844, 10.216], [7.669, 8.121, 7.85], [3.457, 10.273, 8.33], [2.049, 0.751, 0.177], [9.162, 6.05, 2.086], [0.152, 8.093, 7.919], [6.668, 7.208, 10.389], [7.386, 0.827, 1.832], [6.113, 5.75, 5.388], [10.538, 10.078, 6.091], [4.401, 4.915, 2.96], [9.199, 5.769, 6.233], [9.827, 3.324, 1.718], [2.151, 9.727, 3.393], [2.057, 8.482, 0.388], [0.162, 7.594, 4.659], [8.465, 2.205, 6.372], [10.43, 3.721, 8.048], [4.564, 1.471, 2.541], [6.248, 10.071, 10.091], [8.013, 8.208, 4.347], [3.652, 5.588, 10.595], [2.745, 3.321, 8.696], [2.954, 7.093, 7.638], [7.211, 3.409, 3.509], [0.896, 5.806, 10.301]], "O": [[3.246, 1.684, 1.113], [10.483, 5.176, 1.101], [1.606, 7.905, 3.609], [9.713, 2.023, 8.346], [8.216, 9.84, 1.933], [3.603, 2.99, 6.09], [9.19, 3.973, 6.66], [6.06, 4.864, 3.775], [6.713, 6.678, 8.511], [2.704, 5.22, 3.837], [3.866, 8.712, 7.398], [7.592, 8.844, 9.559], [9.337, 7.431, 3.183], [4.397, 6.872, 2.804], [10.155, 5.164, 9.147], [1.453, 3.891, 7.408], [6.362, 8.814, 3.938], [7.048, 2.506, 5.154], [2.151, 4.431, 10.045], [3.04, 9.344, 1.723], [7.791, 6.52, 5.327], [3.716, 4.446, 1.337], [1.178, 0.002, 4.889], [0.563, 10.501, 2.503], [1.432, 7.178, 8.814], [1.769, 1.886, 9.384], [4.726, 0.516, 6.107], [5.532, 5.664, 10.588], [5.627, 8.545, 0.49], [1.224, 2.63, 4.948], [8.997, 3.091, 0.116], [5.994, 4.461, 6.7], [2.351, 6.723, 0.518], [0.918, 8.418, 6.282], [4.603, 3.137, 8.563], [7.037, 9.112, 6.488], [9.513, 8.97, 5.023], [10.27, 9.93, 7.98], [8.115, 6.313, 0.526], [3.782, 8.986, 4.328], [5.582, 10.674, 2.063], [8.693, 4.38, 2.858], [0.804, 2.723, 2.29], [2.146, 0.489, 7.317], [0.128, 0.472, 10.628], [4.995, 0.157, 9.069], [3.174, 0.675, 3.63], [7.358, 0.843, 10.583], [6.382, 2.327, 2.29], [0.056, 5.756, 5.21], [3.873, 5.853, 8.63], [2.526, 6.294, 6.073], [7.178, 1.754, 7.668], [0.191, 8.233, 0.416], [9.047, 1.769, 2.695], [9.268, 7.189, 7.516], [2.362, 9.861, 9.834], [9.644, 1.061, 5.552], [3.922, 3.034, 3.347], [4.896, 7.045, 5.613], [7.388, 3.985, 9.164]], "Sn": [[0.041, 1.382, 3.779], [9.961, 9.78, 1.14], [4.948, 8.773, 2.41], [5.194, 9.091, 5.785], [5.488, 2.412, 6.693], [1.853, 4.492, 5.487], [5.691, 4.943, 8.639], [2.778, 1.239, 5.516]]}}, "run_times": ["melt and quench on the learned potential PET-MAD-S 1.6 (with VASP's single points, to correct its pressure), 6 runs (96 to 99 atoms): 1,742 to 4,107 s each on 16 vCPUs (AMD EPYC, Intel Xeon).", "r²SCAN+rVV10 relaxation in VASP, 6 runs (96 to 99 atoms): 657 to 2,600 s each on 16 vCPUs (AMD EPYC, Intel Xeon).", "r²SCAN response to a field in VASP, 4 runs (96 to 99 atoms): 1,254 to 2,542 s each on 16 vCPUs (AMD EPYC, Intel Xeon).", "r²SCAN+rVV10 force constants in VASP, 4 runs (96 to 99 atoms): 1,298 to 2,146 s each on 16 vCPUs (AMD EPYC, Intel Xeon).", "r²SCAN+rVV10 elastic constants in VASP, 6 runs (96 to 99 atoms): 1,683 to 4,607 s each on 16 vCPUs (AMD EPYC, Intel Xeon).", "HSE06 levels in VASP, 4 runs (96 to 99 atoms): 264 to 451 s each on 16 vCPUs (AMD EPYC, Intel Xeon).", "r²SCAN optical spectrum in VASP, 4 runs (96 to 99 atoms): 1,342 to 2,562 s each on 16 vCPUs (AMD EPYC, Intel Xeon)."]}